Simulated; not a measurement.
{"formula": "Li3TaO4", "space_group": "I4/mmm", "property": "band gap under pressure", "method": {"name": "r²SCAN, from cells of slightly less and more volume with the shape and atoms relaxed, at 0 K", "program": "dft", "known_error": "In our tests of r²SCAN on nine mostly stiff crystals without moments, the gap's dE/d ln V was on average 1.0 eV from the measured one and its dE/dP 7 meV per GPa, though a soft crystal's error per GPa can be many times that."}, "notes": ["The slopes leave out spin–orbit coupling, which can change them.", "The remaining notes are on the crystal's structure and ground state.", "The gap in r²SCAN is typically 20 to 30% too narrow, by our tests."], "caution": "Some of these results are doubtful; see the notes after them.", "structure": {"cell": {"a": 4.089, "c": 8.518}, "sites": [["Li", "2a", 0, 0, 0], ["Li", "4d", 0, 0.5, 0.25], ["Ta", "2b", 0, 0, 0.5], ["O", "4c", 0, 0.5, 0], ["O", "4e", 0, 0, 0.2749]], "relaxed_in": "r²SCAN", "starting_structure": "a calculated one from the Materials Project"}, "values": {"gap_slope_with_pressure_meV_per_GPa": -8.9, "gap_slope_with_log_volume_eV": 0.85, "least_direct_gap_slope_with_log_volume_eV": -0.02, "hydrostatic_bulk_modulus_GPa": 95.2}, "ground_state": {"method": "r²SCAN", "program": "dft", "energy_above_hull_meV_per_atom": 60, "band_gap_eV": 2.09, "band_gap_with_spin_orbit_eV": 2.08, "magnetic_order": "none"}, "notes_on_the_results": {"notes": ["With 2% less and more volume (steps of 0.02 in ln V), and the shape and atoms relaxed, the pressure changes by +2.09 and −1.71 GPa, which is a bulk modulus of 95.2 GPa. Each 1% of volume changes a by 0.11% and c by 0.77%.", "The r²SCAN gap changes by −19 meV when squeezed and by +15 meV when stretched, so dE/d ln V is 0.85 eV and dE/dP is −8.9 meV per GPa.", "The least direct gap changes by +1 meV when squeezed and by 0 meV when stretched, so its dE/d ln V is −0.02 eV and its dE/dP is 0.2 meV per GPa.", "A slope of under 1 eV in the volume is within the method's error, so even its sign is unsure.", "The remaining notes are on the crystal's structure and ground state.", "The crystal lies 60 meV per atom above another structure of this formula, a measured one (COD 2202041) in space group C2/c."]}, "run_times": {"this_property": ["r²SCAN relaxation in a fixed cell, 7 runs (8 atoms, 600 k-points): from 8 s (2 steps) to 12 s (4 steps) on 4 vCPUs (AMD EPYC), summing to 65 s.", "r²SCAN single point with band energies, 3 runs (8 atoms, 128 k-points): from 5 s (bands at 50 k-points) to 6 s (bands at 51 k-points) on 4 vCPUs (AMD EPYC), summing to 16 s.", "Together these used 5.4 vCPU-minutes."]}}